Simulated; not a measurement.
{"formula": "Y3In3ZrSe8", "space_group": "R-3m", "property": "band gap", "method": {"name": "HSE06, without phonons or spin–orbit coupling, but for the values that name the coupling", "program": "dft"}, "notes": ["The change that spin–orbit coupling makes to the gap is from HSE06 made self-consistent with it.", "Coordinates of k are in the reciprocal axes of the conventional cell."], "structure": {"cell": {"a": 8.073, "c": 22.926}, "sites": [["Y", "9d", 0.5, 0, 0.5], ["In", "9e", 0.5, 0, 0], ["Zr", "3b", 0, 0, 0.5], ["Se", "6c", 0, 0, 0.2372], ["Se", "18h", 0.1591, 0.8409, 0.5689]], "relaxed_in": "r²SCAN+rVV10", "starting_structure": "a calculated one from the Alexandria database"}, "values": {"band_gap_eV": 0.51, "gap_type": "direct", "valence_top_at": "zone-boundary point k = (0, 0, 1.5)", "conduction_bottom_at": "zone-boundary point k = (0, 0, 1.5)", "least_direct_gap_eV": 0.51, "band_gap_with_spin_orbit_eV": 0.49, "least_direct_gap_with_spin_orbit_eV": 0.49}, "ground_state": {"method": "r²SCAN+rVV10", "program": "dft", "energy_above_hull_meV_per_atom": 34, "band_gap_eV": 0.2, "magnetic_order": "none"}, "notes_on_the_results": {"on_the_method": {"known_error": "In our tests on 27 semiconductors to which it gave under 1 eV, HSE06 missed the measured gap by 0.2 eV on average."}}, "run_times": {"this_property": ["HSE06 single point with band energies, 4 runs (15 atoms): from 36 s (16 k-points, bands at 3 k-points) to 77 s (50 k-points, bands at 3 k-points) on 16 vCPUs (AMD EPYC), summing to 3.5 min.", "r²SCAN+SOC single point with band energies (15 atoms, 3×3×3 k-mesh, with a search for the band edges over many further k-points): 10 s on 16 vCPUs (AMD EPYC).", "HSE06+SOC single point with band energies, 2 runs (15 atoms, 16 k-points): 2.6 min (bands at 1 k-point) and 3.3 min (bands at 3 k-points) on 32 vCPUs (AMD EPYC).", "r²SCAN single point, 2 runs (15 atoms): 10 s (25 k-points) and 17 s (108 k-points) on 4 vCPUs (AMD EPYC).", "r²SCAN single point with band energies (15 atoms, 4×4×4 k-mesh, bands at 52 k-points): 19 s on 16 vCPUs (AMD EPYC).", "r²SCAN single point with band energies (15 atoms, 4×4×4 k-mesh, bands at 22 k-points): 27 s on 4 vCPUs (AMD EPYC).", "Together these used 4.3 vCPU-hours."]}}